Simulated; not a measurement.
{"formula": "Ag4Sn3Te8", "space_group": "R-3m", "property": "optical response and colour of a metal", "method": {"name": "r²SCAN+rVV10", "program": "dft", "known_error": "In our tests on 21 metals, its reflectance near 633 nm missed the measured one by 4 percentage points in the median, but by 19 to 28 in copper, TiN and AuAl₂, and in an earlier test by 38 in VN."}, "notes": ["The spectrum is that of independent particles, without local fields or spin–orbit coupling. The free electrons' damping isn't calculated, but taken as 0.1 eV. The transitions between bands are smeared by 0.1 eV, and their lifetimes, which would smooth peaks and dips, are left out.", "A reflectance is a flat surface's at normal incidence, and the colour is that of its mirror reflection in daylight. They and ε are means over polarisations. The film is free-standing and has that mean ε, and the sunlight is AM1.5G. The sphere is far smaller than the wavelength, and a value for a range is a mean over photon energy.", "r²SCAN+rVV10 puts the filled d bands of Ag too high, so any transitions from them begin too low, in a true metal by some tenths of an eV.", "The lowest plasmon is taken as the first energy at which ε₁ rises through zero with an ε₂ under 2, or under 5 if that zero is sharp. The strongest peak of energy loss can lie far higher. Over 8 eV ε₁ often grazes zero, so the plasmon can be many eV wide, and another zero could have counted. Its energy hasn't been tested against measurement."], "structure": {"cell": {"a": 8.502, "c": 21.431}, "sites": [["Ag", "3a", 0, 0, 0], ["Ag", "3b", 0, 0, 0.5], ["Ag", "6c", 0, 0, 0.3721], ["Sn", "9d", 0.5, 0, 0.5], ["Te", "6c", 0, 0, 0.246], ["Te", "18h", 0.1571, 0.8429, 0.085]], "relaxed_in": "r²SCAN+rVV10", "starting_structure": "a calculated one from the Alexandria database"}, "values": {"unscreened_plasma_energy_of_free_electrons_eV": 2.25, "least_unscreened_plasma_energy_over_polarisations_eV": 1.97, "polarisation_of_plasmon_and_onset": "across c", "lowest_plasmon_eV": 14.2, "interband_onset_eV": null, "reflectance_percent": {"450 nm": 40, "550 nm": 33, "633 nm": 32, "650 nm": 32}, "permittivity_at_633_nm": {"ε1": 9.5, "ε2": 6.7}, "interband_ε2": {"0.5 eV": 22, "0.75 eV": 13, "1 eV": 12, "1.25 eV": 8.5, "1.5 eV": 6.3, "2 eV": 6.6, "3 eV": 14, "5 eV": 8.0}, "colour_CIELAB": {"L*": 65, "a*": 0, "b*": -8, "C*": 8}, "sunlight_absorbed_by_an_opaque_piece_percent": 63, "daylight_through_a_10_nm_film_percent": 46, "width_of_hyperbolic_range_eV": 0.0, "absorption_of_a_small_sphere_in_water_um2_per_um3": {"400 to 700 nm": 7.4, "700 to 1350 nm": 7.4}, "mean_interband_ε2_from_800_to_2500_nm": 12}, "ground_state": {"method": "r²SCAN+rVV10", "program": "dft", "energy_above_hull_meV_per_atom": 72, "magnetic_order": "none"}, "notes_on_the_results": {"notes": ["The free electrons' plasma energy is 2.25 eV (2.4 across c and 2.0 along c). The plasmon is given for light polarised across c, where the crystal conducts best. That polarisation's ε₁ first rises through zero at 0.78 eV, but with an ε₂ of 14 that is too damped to count as a plasmon. The lowest zero that is sharp, or has little loss, is the plasmon at 14.20 eV.", "Up to 8 eV, the mean ε₂ of the transitions between bands has a local peak of 17 at 3.5 eV. For light polarised across c, the ε₂ of the transitions between bands is already over 1 at 0.3 eV, the lowest energy that is looked at, so no onset is given. A clear window, in which it stays under 1 just above the plasmon, is looked for only where the plasmon lies under 5 eV.", "Between 0.5 and 5 eV, a small sphere of it in water absorbs with its most prominent peak at 1.40 eV, where its cross-section for each volume is 8.6 μm² per μm³ and ε is 4.3 + 7.6i for the polarisation that absorbs most. By 5 eV that cross-section has risen further, to 67. The sphere's plasmon needs ε₁ near −3.5 and a small ε₂.", "From 3.92 eV to 4.15 eV, ε₁ is negative for one polarisation and positive for another, and that is the widest of several such stretches. But to count as hyperbolic it has to be larger in size than ε₂ in both, and no such range is 0.05 eV wide. Within that stretch it comes nearest at 4.04 eV, where ε is −1.7 + 16i across c and 1.8 + 18i along c."]}, "run_times": {"this_property": ["r²SCAN+rVV10 single point with independent-particle optics (15 atoms, 5×5×5 k-mesh, 245 bands, k·p interpolation between the k-points): 1.7 min on 16 vCPUs (Intel Xeon)."]}}